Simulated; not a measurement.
{"formula": "Sc3PdPt2In3", "space_group": "P-62m", "property": "surface energy and work function", "of": {"face": "(1 0 -1 0)", "terminations": ["In, with Pt at 0.41 Å beneath it as cut", "ScPdIn, with In at 1.79 Å beneath it as cut"]}, "method": {"name": "r²SCAN on a slab", "program": "dft", "known_error": "In our r²SCAN tests, work functions were 0.2 eV too low on average and up to 0.7 (37 faces of 16 crystals), and five elements' mean surface energies within 21% of measurement; compounds' are untested."}, "notes": ["The surface stress is rough: in our test on one face of a metal, it went from 0.8 to 1.9 N/m with the mesh and the thickness.", "The slab's two sides differ, so its energy and stress are their means, and any pair of numbers is in the order of the terminations.", "The slab is bare and stoichiometric. A learned potential (PET-OMat) chose its cut and starting positions, from which r²SCAN relaxed it, with its middle held. A reconstruction may have been missed, and no other thickness was tried.", "The values leave out spin–orbit coupling."], "values": {"mean_surface_energy_J_per_m2": 1.46, "work_function_eV": [4.44, 4.08], "mean_tensile_surface_stress_averaged_over_directions_N_per_m": 1.3, "outer_atoms_move_out_from_slab_middle_A": [{"In": 0.2}, {"Sc": -0.34, "Pd": -0.07, "In": 0.26}]}, "structure": {"cell": {"a": 7.616, "c": 3.453}, "sites": [["Sc", "3f", 0.403, 0, 0], ["Pd", "1a", 0, 0, 0], ["Pt", "2d", "1/3", "2/3", 0.5], ["In", "3g", 0.7285, 0, 0.5]], "relaxed_in": "r²SCAN", "starting_structure": "a calculated one from the Open Quantum Materials Database", "slab": {"atoms": 18, "thickness_A": 13.2, "surface_cell": {"a": 3.45, "b": 7.62, "gamma": 90.0}}}, "ground_state": {"method": "r²SCAN", "program": "dft", "energy_above_hull_meV_per_atom": 0, "magnetic_order": "none"}, "notes_on_the_results": {"notes": ["The cut breaks 15.2 Sc–In (3.21 Å), 7.6 Pd–In (2.69 Å), 7.6 Sc–Pt (2.89 Å), 3.8 Pt–In (2.80 Å) and 3.8 Sc–Pd (3.07 Å) bonds per nm², for the two new faces together.", "Another cut of this face gives 1.43 J/m²."]}, "run_times": {"this_property": ["The learned potential PET-OMat, first guess at the structure, which DFT may not use (9 atoms): 11 s on 4 vCPUs (AMD EPYC).", "The learned potential PET-OMat, screening and relaxations of candidate slabs, 3 runs (at most 112 atoms): from 48 s (1 face) to 5.1 min (10 faces) on 16 vCPUs (AMD EPYC), summing to 7.0 min.", "r²SCAN relaxation in a fixed cell, 6 runs (cell with vacuum): from 48 s (18 atoms, 55 k-points, 5 steps) to 6.8 min (90 atoms, 15 k-points, 5 steps) on 16 vCPUs (Intel Xeon), summing to 16 min.", "r²SCAN single point, 8 runs: from 84 s (27 atoms, 80 k-points, cell with vacuum) to 4.2 min (90 atoms, 28 k-points, cell with vacuum) on 16 vCPUs, summing to 21 min.", "r²SCAN single point, 3 runs (9 atoms): from 2.1 min (1,280 k-points) to 2.4 min (1,274 k-points) on 4 vCPUs (Intel Xeon), summing to 6.7 min.", "Together these used 12 vCPU-hours.", "These runs were for 6 cuts of its faces together."]}}